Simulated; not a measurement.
{"step": "Ru(PhEt)(chd)* → Ru(cyclo[CH2CHCHCHCHCH])(PhEt)* + H*", "covered_by": "PhEt*, 2 in the cell, or 1.3 a nm²", "abbreviations": {"PhEt": "ethylbenzene, C8H10", "chd": "1,3-cyclohexadiene, C6H8"}, "face": "Ru(0001)", "about": "Part of a network of reactions for the thermal atomic layer deposition of Ru on itself. The slab was cut from the crystal at rev-vdW-DF2's lattice (a = 2.711, c = 4.276 Å), and is 6.4 Å thick, with its lowest 50% of atoms held. In rev-vdW-DF2's tests of this slab with Cl, CO and an adatom, a finer k-mesh than the energies' moved an energy of adsorption by up to 0.01 eV (0.5%), a wider cell (where the site was the same) by 0.01 eV (0.6%), and more held layers by 0.07 eV (3.3%), where the percentages are of those energies' mean size.", "method": "Plane-wave PAW DFT in our DFT code. rev-vdW-DF2 made the structures and vibrations, from starts that learned potentials proposed, and r²SCAN+rVV10, optB88-vdW and RPBE are single points on those structures. optB88-vdW is close kin to rev-vdW-DF2, so their agreement shows little. RPBE has no dispersion, so it binds large fragments too weakly, to the slab and to each other. A star marks what is adsorbed. Energies are electronic, with no zero-point energy unless they say so. PET-MAD ran with D3 dispersion. The slab is Ru100, with its lowest 50 atoms held, in a cell of 1.59 nm² by 27.5 Å, with a dipole correction. Its k-mesh is 2×2 shifted for structures and 3×3 shifted for energies, which are extrapolated from a Gaussian smearing of 0.2 eV. Each energy had a search for lower electronic states. rev-vdW-DF2's also tested for a magnet, and the other methods have spin only where it found one. In a bond or a structure the slab's atoms are marked (s) and the layer's (l), and z is from the slab's highest atom under the layer alone. Atoms count as bonded within 1.22 times the sum of their covalent radii plus 0.1 Å, and hollows of different stacking aren't told apart. Wavenumbers are with the slab held still, so by the reduced mass the stretch of a bond to one of its atoms is too low, by up to about half where that atom is much the lighter. The layer is held still too, so the stretch of a heavy atom's bond to one of its light atoms can be several times too low. The layer's copies are spectators, and whatever the equation names is added to them. Every structure has that same count, which stay whole on the slab but are arranged anew, and its energy is taken against the layer alone, as its own search arranged it, which needn't be the lowest way. What is added can squeeze the spectators into the rest of a small cell, which can cost more than on a wide face at this coverage. Only a metal atom that is added, bare or in a complex, may bond to spectators, and not if one of its ligands is their like. Any other bond to one counts as another species, and so as another step. Whether such a layer would form, or last at a process's temperature, isn't tested here. Each reactant and product is at its lowest found, in a cell of its own with the whole layer. But Ru(PhEt)(chd)* was sought by landing the free molecule, so a lower form may lie behind a barrier. A path may pass through such a form, and the values still count from the given one.", "the_layer_alone_in_rev-vdW-DF2": {"copies_by_their_bonds": {"C to 1 Ru (×5)": 2}}, "search": "The learned potential PET-MAD began 18 scans and 40 guesses with the bonds half made, tried tops in 64 further arrangements of the spectators, and refined the lowest. DFT tried 3 of its lowest paths, and a lower one may exist. Moves between sites, of the spectators too, are taken to be faster than the step.", "known_errors": ["Against 15 barriers of small molecules on Ru, Rh, Ir and NiAl, derived from measurements (three are those of functionals that match molecular beams, one of them RPBE), the mean absolute error was 0.41 eV (46% of the mean size) in rev-vdW-DF2, 0.50 (55%) in r²SCAN+rVV10, 0.35 (39%) in optB88-vdW and 0.16 (18%) in RPBE. On average rev-vdW-DF2 put the 7 from the gas 0.56 eV (77%) too low, the 5 splittings on the surface 0.29 eV (31%) too low and the 3 recombinations 0.28 eV (22%) too high. In rev-vdW-DF2, 29 differences between them of over 0.2 eV (0.87 on average) were 58% off, and 86% had the right sign. So rev-vdW-DF2 missed our pass mark (0.2 eV and 25%, with differences under 50% off and 85% right in sign). RPBE met it. Trends between faces are barely tested. No measured case had a halogen, a precursor or a large ligand, or was on Mo or a silicide.", "In all 26 whole reactions that were checked against tabulated enthalpies (of metal halides, carbonyls and RuO₄), all four methods put the way from the gaseous precursor to the film too far uphill, by a mean 1.6 to 1.9 eV a molecule (47% to 57% of the mean size). Their spread doesn't show this error, and how it's shared among the steps is unknown.", "That check is of clean faces. Among spectators only two values were checked, water's binding among O on Ru and CO's barrier to burning among O on Rh (with 0.44 of a layer, against the measured 0.5), and the mean absolute error was 0.18 eV (20% of the mean size) in rev-vdW-DF2, 0.33 (37%) in r²SCAN+rVV10, 0.18 (21%) in optB88-vdW and 0.27 (30%) in RPBE. These are too few for a pass.", "A lower arrangement may exist. A fragment that is no step's reactant has seldom had such a start.", "Of 161 random states and tops on covered faces, a search twice as long from another seed found one lower by over 0.1 eV for 29 (18%), by 1.12 eV at most, and only a higher one for 25. It found one for 1 of the 2 that had none.", "In 14 random cases with no spin in the narrower cells, VASP's r²SCAN+rVV10 gave the saddles' heights over their two ends within 0.008 eV of this program's on average (1.0% of their mean size), and 0.04 eV at worst."], "outcome": "The top is a saddle that was converged on DFT's forces, with a negative curvature along its mode. DFT relaxations from its two sides gave the structures before and after it. Those could stop at 0.05 eV/Å, so either may be a shelf and no true minimum.", "top_above_the_reactants_eV": {"covered": {"rev-vdW-DF2": 0.72, "r²SCAN+rVV10": 0.8, "optB88-vdW": 0.67, "RPBE": 0.55, "range": "0.25 eV, 36% of their mean size (0.13 eV without RPBE)"}, "clean": {"r²SCAN+rVV10": 1.34, "optB88-vdW": 1.04, "RPBE": 0.51}}, "top_above_the_free_molecule_eV": {"covered": {"rev-vdW-DF2": -0.54, "r²SCAN+rVV10": -0.8, "optB88-vdW": -0.71, "RPBE": 1.69, "range": "2.49 eV, 266% of their mean size (0.26 eV without RPBE)", "signs": "differ, but only by RPBE's"}, "clean": {"r²SCAN+rVV10": -1.05, "optB88-vdW": -0.81, "RPBE": 0.9}}, "rise_of_the_top_from_the_clean_face_eV": {"r²SCAN+rVV10": 0.25, "optB88-vdW": 0.1, "RPBE": 0.79, "signs": "agree"}, "rates": {"about": "By transition-state theory, at kT/h over the highest in free energy of the top and the two sides, with no tunnelling, diffusion or count of equivalent paths. Where two fragments meet, a constant is per site, and is to be multiplied by both coverages. The adsorbate's atoms vibrate harmonically on a rigid slab, with imaginary modes and those under 50 cm⁻¹ raised to that, which understates the entropy of what is loosely bound. They leave out the layer's own vibrations and the entropy of its arrangements. The products apart have no energy here, so no rise to them is counted.", "°C": [200, 300, 400], "forward": {"rev-vdW-DF2_zero_point_change_to_the_top_eV": -0.11, "rev-vdW-DF2_prefactor_over_the_top_at_300_°C_per_s": "6.9e+12", "log10_rate_constant_per_s": {"rev-vdW-DF2": [6.3, 7.5, 8.3], "r²SCAN+rVV10": [5.4, 6.7, 7.7], "optB88-vdW": [6.9, 7.9, 8.7], "RPBE": [8.1, 9.0, 9.6], "range": [2.7, 2.3, 1.9], "range_without_RPBE": [1.5, 1.2, 1.0]}}, "from_the_gas": {"about": "Of an ideal gas that is trapped at every collision, and then either leaves or takes this step, on 15 sites a nm². It assumes a free way to where the path begins, which may be a ready hole in the layer, so the real chance may be orders of magnitude lower.", "collisions_per_site_and_s_at_10_Pa": [4800.0, 4300.0, 4000.0], "log10_chance_per_collision_if_the_way_in_is_free": {"rev-vdW-DF2": [0.0, -0.1, -0.3], "r²SCAN+rVV10": [0.0, 0.0, 0.0], "optB88-vdW": [0.0, 0.0, 0.0], "RPBE": [-21.8, -18.9, -16.8], "range": [21.8, 18.9, 16.8], "range_without_RPBE": [0.0, 0.1, 0.3]}}}, "in_rev-vdW-DF2": {"apart": {"Ru(PhEt)(chd)*": "C to 1 Ru (×5)", "H*": "H to 3 Ru"}, "along_the_path": {"before": {"eV_against_the_top_on_the_structures_mesh": -0.59, "parting_C26–H27_Å": 1.12, "bonded": "no bond to the slab"}, "top": {"eV_against_the_top_on_the_structures_mesh": 0.0, "parting_C26–H27_Å": 1.59, "bonded": "C to 1 Ru; H to 1 Ru"}, "after": {"eV_against_the_top_on_the_structures_mesh": -0.47, "parting_C26–H27_Å": 2.5, "bonded": "H to 1 Ru; C to 1 Ru; H to 3 Ru"}}, "at_the_top": {"bonds_to_the_slab_Å": {"C26–Ru(s)": [2.29], "H27–Ru(s)": [1.7]}, "own_bonds_Å": {"C2–C6": 1.53, "Ru1–C9": 2.25, "C6–C9": 1.5, "Ru1–C10": 2.2, "C9–C10": 1.43, "Ru1–C12": 2.24, "C10–C12": 1.42, "Ru1–C14": 2.26, "C12–C14": 1.42, "Ru1–C16": 2.23, "C14–C16": 1.42, "Ru1–C18": 2.24, "C9–C18": 1.41, "C16–C18": 1.43, "Ru1–C20": 2.14, "Ru1–C22": 2.13, "C20–C22": 1.43, "Ru1–C24": 2.16, "C22–C24": 1.45, "C24–C26": 1.51, "C26–C29": 1.52, "Ru1–C32": 2.17, "C20–C32": 1.44, "C29–C32": 1.52}, "bader_charge_e": -0.22, "bader_charges_e": {"Ru1": 0.63, "C2": 0.02, "C6": 0.06, "C9": -0.06, "C10": -0.1, "C12": -0.07, "C14": -0.07, "C16": -0.1, "C18": -0.1, "C20": -0.11, "C22": -0.13, "C24": -0.12, "C26": -0.13, "C29": 0.06, "C32": -0.11}, "work_function_eV": {"the_layer_alone": 3.92, "with_it": 3.5}, "wavenumbers_cm-1": "908i 30 38 48 49 58 80 90 119 133 158 175 211 228 251 308 318 362 367 388 399 412 430 464 476 517 539 560 577 614 626 660 712 754 774 795 811 822 840 849 864 876 879 900 904 925 952 953 977 993 997 1002 1020 1044 1045 1065 1087 1114 1116 1125 1167 1184 1207 1226 1241 1282 1288 1301 1331 1354 1374 1386 1391 1396 1423 1425 1434 1435 1447 1475 1499 1678 2744 2820 2858 2884 2900 2921 2950 2968 2986 2995 3004 3013 3046 3066 3066 3075 3090", "to_the_nearest_spectators_Å": ["H28–H(l) 2.12", "H30–H(l) 2.14"]}}, "notes": ["In RPBE the reactant lies above the free molecule at this structure, so barriers and rates from that state mean little there."], "doubts": ["The barrier to getting through the layer from the gas has no estimate here, and may be what limits this step."], "run_times": ["a search for a fragment's layers with the learned potential PET-MAD (208 atoms): 3,954 s on 16 vCPUs (AMD EPYC).", "anneals by molecular dynamics, and relaxations with a learned potential, and not DFT (136 atoms): 114 s on one shared H100.", "relaxations with a learned potential, and not DFT (136 atoms): 2 s on one shared H100.", "rev-vdW-DF2 relaxation of a slab in our DFT code, 4 runs (136 atoms): 252 to 344 s each on 16 vCPUs (AMD EPYC).", "rev-vdW-DF2 single point on a slab in our DFT code, with a search for lower electronic states, 3 runs (136 atoms): 95 to 1,304 s each on 16 vCPUs (AMD EPYC).", "a search for a fragment's poses with the learned potential PET-MAD (133 atoms): 677 s on 16 vCPUs (AMD EPYC).", "a search for a step's saddles with the learned potential PET-MAD, 2 runs (133 to 169 atoms): 2,397 to 4,021 s each on 16 vCPUs (AMD EPYC).", "a search for a fragment's poses among spectators with the learned potential PET-MAD (169 atoms): 624 s on 16 vCPUs (AMD EPYC).", "rev-vdW-DF2 search for a saddle and its ends in our DFT code, with the learned potential PET-MAD choosing the steps (169 atoms): 8,701 s on 16 vCPUs (Intel Xeon).", "r²SCAN+rVV10 single point on a slab in our DFT code, with a search for lower electronic states, 2 runs (136 to 169 atoms): 548 to 3,442 s each on 16 vCPUs (AMD EPYC, Intel Xeon).", "optB88-vdW single point on a slab in our DFT code, with a search for lower electronic states, 2 runs (136 to 169 atoms): 149 to 172 s each on 16 vCPUs (AMD EPYC).", "RPBE single point on a slab in our DFT code, with a search for lower electronic states, 2 runs (136 to 169 atoms): 131 to 134 s each on 16 vCPUs (AMD EPYC).", "a run of our DFT code that needed more memory (169 atoms): 360 s on 16 vCPUs (AMD EPYC).", "rev-vdW-DF2 single point on a slab in our DFT code, with a search for lower electronic states (169 atoms): 675 s on 32 vCPUs (AMD EPYC).", "rev-vdW-DF2 force constants of an adsorbate by finite differences in our DFT code, 6 runs (169 atoms): 1,437 to 4,281 s each on 16 vCPUs (AMD EPYC, Intel Xeon)."]}